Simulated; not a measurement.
{"material": "amorphous SiO₂/largely crystalline HfO₂ with an oxide layer of 50% Ba and 50% Nd", "family": "dipole layers between amorphous silica and largely crystalline hafnia", "design": {"dopant": "Ba", "codopant": "Nd", "share": 50}, "added_cations_1e14_per_cm2": {"Ba": 3.63, "Nd": 3.63}, "method": "Learned potentials made this structure. NEP89 quenched the two films, and PET-MAD relaxed them, and then, with every mass set to 25 u, melted the middle of the stack at 5000 K, held it at 3200 K for 4.5 ps, cooled it to 1400 K in 9 ps and then to 100 K, and relaxed it. r²SCAN in our DFT code at 500 eV (PAW, Γ point, dipole correction) then relaxed it for up to 12 steps, towards 0.12 eV/Å. Atoms tagged 0 stayed where the potentials put them, and those tagged 2 moved as one body. The undoped stacks' and crystalline oxides' values were calculated beforehand in our DFT code, with the same PAW files. A threshold shift is the vacuum step of a blank, which is the same stack with a layer of HfO₂, less this stack's. The learned potential is poor for open 4f shells, so it melted La in place of Nd, and only the DFT relaxation tells the two apart. There Nd is trivalent, with its 4f electrons held in the core, so their levels are left out of the gap.", "check_against_measurements": "This method missed its check: for six elements, differences between mean shifts were 0.32 V off, where 0.25 was allowed and predicting no change gives 0.44. That supports a large change's direction, and not its size. The other quantities are unchecked. No measured shift was compared for Ba. No measured shift was compared for Nd.", "limits": "There is no silicon channel, gate metal or fixed charge, and the layer was put at the interface by hand. The potentials have no explicit long-range electrostatics. PET-MAD's energies favour large dipoles more than r²SCAN's do, so it probably exaggerates differences between layers. The slab's free faces can set its gap. The melt's height is fixed by an assumed volume for each oxide, which the added thickness mostly repeats.", "note": "This is one small glass. Its step scatters from glass to glass by 0.6 to 1.2 V, depending on the layer, so only the mean of many is a prediction. A state's shares are as our DFT code divides it among the atoms, and another division would give other shares.", "caution": "Some of these results are doubtful; see the notes after them.", "zero_of_the_shifts": "The blank only adds HfO₂ to HfO₂, which should shift nothing, yet its vacuum step lies 0.26 ± 0.05 V from that of the stack with no layer, for an unknown cause. So the zero of these shifts is unsure by about that much, and those from the blank were mostly more negative than the measured ones.", "threshold_shift_of_all_cells_V": {"mean": -1.04, "standard_error": 0.076, "cells": 128, "mean_from_the_stack_with_no_layer": -0.775}, "r2SCAN": {"vacuum_step_hafnia_less_silica_eV": -0.119, "slab_gap_eV": 4.245, "highest_filled_state_shares": {"Si": 0.0, "O": 0.95, "Hf": 0.05, "Ba": 0.0, "Nd": 0.0}, "lowest_empty_state_shares": {"Si": 0.19, "O": 0.65, "Hf": 0.03, "Ba": 0.07, "Nd": 0.06}, "threshold_shift_V": -1.973, "largest_force_left_eV_per_angstrom": 0.088, "dopants": {"Ba": {"effective_coordination_number": 5.99, "oxygen_bond_angstrom": 2.734, "share_of_its_oxygens_on_Si": 0.41, "share_of_its_oxygens_on_Hf": 0.59}, "Nd": {"effective_coordination_number": 5.21, "oxygen_bond_angstrom": 2.381, "share_of_its_oxygens_on_Si": 0.53, "share_of_its_oxygens_on_Hf": 0.47}}, "Si_O_Si_bridges": 42, "oxygens_on_one_Si": 12, "O_O_bonds": 0}, "structure_from_the_learned_potentials": {"cell_angstrom": [10.5, 10.5, 30.0], "elements": "Si O Si Si Si O O O O Si O O Si O O O O O Si O O Si O O Si Si O Si O Si O O O O Si O O Si O Si O O O Si Si O Si Si Si O Si O O O Si O O O O O O O O Si O O O O O Si O O O Hf Hf Hf Hf Hf Hf O Hf O Hf O O O O O Hf Hf O O O O Hf O O O Hf O O O O O Hf O O O O Hf Hf Hf Hf O O O O O O O O Hf O Hf O O O Hf O O O O Hf O O O O Hf O Hf O O Hf O O O Ba O O O Nd O O O Nd Ba Ba Nd O Ba O Nd", "tags": "111101100011101111100011001001100010010001111001001111000110010000110111121221211111212122211222211112121211212212112211112112211122112222221222111111111111111111", "positions_angstrom": [[0.669, 6.714, 11.347], [0.322, 7.145, 12.845], [3.625, 5.004, 16.138], [2.708, 7.938, 9.589], [8.864, 7.868, 6.619], [10.398, 8.587, 15.036], [1.982, 7.637, 11.001], [5.533, 2.681, 6.956], [7.373, 4.471, 6.316], [2.384, 2.802, 9.172], [3.929, 0.176, 13.296], [0.937, 5.118, 11.329], [4.806, 4.714, 11.995], [10.433, 10.126, 8.847], [7.433, 10.297, 12.302], [8.431, 1.028, 10.042], [10.055, 7.05, 10.199], [3.254, 1.582, 9.967], [8.532, 7.333, 9.664], [9.747, 3.645, 5.668], [7.304, 3.575, 8.761], [9.928, 2.061, 6.048], [4.507, 3.275, 12.549], [4.733, 8.051, 13.596], [4.35, 5.27, 9.076], [6.373, 3.944, 7.467], [3.454, 9.425, 9.835], [0.784, 9.171, 7.835], [3.167, 4.187, 8.957], [4.626, 6.461, 13.512], [0.182, 2.713, 12.502], [6.188, 0.344, 5.938], [8.029, 0.079, 7.783], [1.421, 7.861, 8.521], [0.225, 3.662, 11.219], [2.064, 2.247, 7.709], [4.922, 0.519, 8.29], [7.156, 0.98, 11.152], [10.311, 8.581, 6.698], [8.949, 4.845, 6.449], [3.718, 6.763, 9.156], [2.439, 4.049, 15.658], [4.758, 4.277, 17.045], [8.487, 4.529, 9.316], [4.334, 0.358, 9.738], [1.906, 10.106, 7.152], [2.13, 1.106, 6.575], [9.786, 7.47, 14.059], [5.07, 1.144, 6.79], [5.334, 5.141, 7.808], [8.53, 9.108, 12.1], [5.921, 5.64, 12.876], [5.647, 0.54, 10.65], [7.789, 5.905, 9.809], [7.746, 10.481, 6.177], [3.649, 1.097, 5.992], [9.071, 6.394, 5.944], [5.132, 4.88, 10.425], [9.267, 3.869, 10.541], [9.815, 1.931, 7.677], [0.899, 1.515, 5.577], [8.405, 8.013, 13.314], [9.45, 4.824, 8.006], [9.256, 0.728, 8.616], [8.181, 7.773, 8.104], [7.981, 8.925, 5.738], [3.586, 5.804, 12.448], [9.922, 9.892, 12.216], [8.751, 1.072, 5.46], [4.419, 9.519, 14.285], [8.021, 8.468, 10.676], [1.082, 2.843, 10.085], [5.43, 8.122, 17.123], [6.939, 9.161, 24.111], [5.4, 7.905, 19.317], [8.689, 6.577, 23.012], [5.186, 1.325, 23.009], [3.558, 5.33, 20.318], [5.186, 6.574, 23.013], [6.864, 6.354, 18.783], [6.996, 4.977, 20.347], [6.376, 1.219, 18.655], [3.258, 8.253, 17.113], [7.226, 8.99, 19.298], [1.685, 10.456, 24.48], [5.776, 10.066, 15.006], [10.442, 5.168, 22.533], [10.29, 0.444, 18.36], [10.438, 9.163, 24.112], [1.686, 6.575, 23.016], [10.434, 10.417, 22.528], [1.585, 1.29, 20.893], [10.438, 6.274, 18.763], [3.435, 10.412, 22.525], [10.438, 3.911, 24.113], [6.938, 2.438, 22.722], [1.685, 2.762, 24.537], [5.279, 6.456, 20.847], [8.662, 7.386, 19.126], [3.422, 7.116, 19.092], [8.534, 6.286, 20.873], [8.688, 8.012, 24.539], [8.697, 0.896, 20.802], [5.186, 10.453, 24.482], [6.776, 0.161, 20.415], [10.438, 7.694, 22.721], [9.458, 6.107, 14.858], [3.281, 9.271, 15.43], [8.685, 10.454, 24.486], [3.483, 0.119, 20.318], [8.688, 1.326, 23.011], [3.438, 9.161, 24.11], [0.067, 0.056, 20.329], [1.687, 8.015, 24.54], [4.152, 9.628, 18.447], [2.807, 4.1, 19.043], [6.939, 10.411, 22.526], [3.436, 7.687, 22.724], [5.141, 9.299, 20.713], [10.006, 8.62, 19.98], [1.764, 6.216, 20.893], [4.692, 2.738, 18.469], [10.437, 2.445, 22.719], [5.903, 10.296, 17.061], [10.163, 0.79, 15.623], [6.938, 7.688, 22.722], [8.684, 5.203, 24.483], [1.288, 7.626, 19.52], [8.884, 7.815, 17.192], [7.896, 10.345, 16.8], [5.187, 2.761, 24.536], [3.433, 5.16, 22.53], [9.823, 9.59, 16.73], [10.364, 3.523, 17.278], [6.935, 5.162, 22.528], [3.436, 2.438, 22.722], [5.185, 5.203, 24.486], [3.436, 3.91, 24.113], [8.689, 2.762, 24.539], [1.684, 1.327, 23.008], [3.274, 1.501, 18.872], [5.188, 8.012, 24.536], [6.937, 3.909, 24.111], [1.687, 5.204, 24.492], [8.107, 3.712, 19.391], [4.907, 1.539, 16.609], [1.712, 0.332, 11.995], [1.332, 8.554, 17.619], [1.884, 9.346, 20.345], [7.602, 2.482, 15.184], [5.518, 2.035, 14.186], [7.174, 2.22, 12.158], [5.229, 3.989, 20.008], [5.143, 1.298, 20.923], [8.51, 2.204, 17.415], [1.82, 1.763, 16.7], [0.174, 3.958, 20.176], [0.492, 5.5, 16.528], [4.533, 5.792, 14.988], [7.04, 6.354, 15.941], [2.818, 6.32, 16.696], [9.042, 1.495, 13.708]]}, "structure_after_r2SCAN": {"cell_angstrom": [10.5, 10.5, 30.0], "elements": "Si O Si Si Si O O O O Si O O Si O O O O O Si O O Si O O Si Si O Si O Si O O O O Si O O Si O Si O O O Si Si O Si Si Si O Si O O O Si O O O O O O O O Si O O O O O Si O O O Hf Hf Hf Hf Hf Hf O Hf O Hf O O O O O Hf Hf O O O O Hf O O O Hf O O O O O Hf O O O O Hf Hf Hf Hf O O O O O O O O Hf O Hf O O O Hf O O O O Hf O O O O Hf O Hf O O Hf O O O Ba O O O Nd O O O Nd Ba Ba Nd O Ba O Nd", "tags": "111101100011101111100011001001100010010001111001001111000110010000110111121221211111212122211222211112121211212212112211112112211122112222221222111111111111111111", "positions_angstrom": [[0.64, 6.726, 11.303], [0.221, 7.119, 12.78], [3.505, 5.289, 15.902], [2.706, 7.94, 9.591], [8.864, 7.868, 6.619], [10.42, 8.582, 14.936], [1.93, 7.68, 10.98], [5.533, 2.681, 6.956], [7.373, 4.471, 6.316], [2.384, 2.802, 9.172], [3.919, 0.502, 13.174], [0.961, 5.14, 11.27], [4.818, 4.911, 11.986], [10.433, 10.126, 8.847], [7.434, 10.378, 12.288], [8.428, 1.063, 10.024], [10.031, 7.048, 10.149], [3.252, 1.586, 9.957], [8.503, 7.348, 9.666], [9.747, 3.645, 5.668], [7.304, 3.575, 8.761], [9.928, 2.061, 6.048], [4.486, 3.54, 12.663], [4.7, 8.384, 13.237], [4.35, 5.27, 9.076], [6.373, 3.944, 7.467], [3.451, 9.428, 9.83], [0.784, 9.171, 7.835], [3.167, 4.187, 8.957], [4.583, 6.791, 13.316], [0.149, 2.774, 12.495], [6.188, 0.344, 5.938], [8.029, 0.079, 7.783], [1.421, 7.861, 8.521], [0.228, 3.696, 11.196], [2.064, 2.247, 7.709], [4.922, 0.519, 8.29], [7.134, 1.028, 11.124], [10.311, 8.581, 6.698], [8.949, 4.845, 6.449], [3.718, 6.763, 9.156], [2.347, 4.306, 15.403], [4.704, 4.536, 16.709], [8.475, 4.548, 9.312], [4.326, 0.358, 9.737], [1.906, 10.106, 7.152], [2.13, 1.106, 6.575], [9.713, 7.491, 14.002], [5.07, 1.144, 6.79], [5.334, 5.141, 7.808], [8.503, 9.169, 12.078], [5.903, 5.9, 12.83], [5.65, 0.534, 10.626], [7.76, 5.918, 9.8], [7.746, 10.481, 6.177], [3.649, 1.097, 5.992], [9.071, 6.394, 5.944], [5.161, 4.898, 10.41], [9.267, 3.901, 10.531], [9.815, 1.931, 7.677], [0.899, 1.515, 5.577], [8.343, 8.086, 13.29], [9.45, 4.824, 8.006], [9.256, 0.728, 8.616], [8.181, 7.773, 8.104], [7.981, 8.925, 5.738], [3.599, 6.04, 12.262], [9.896, 9.94, 12.167], [8.751, 1.072, 5.46], [4.406, 9.774, 14.078], [7.998, 8.502, 10.66], [1.08, 2.842, 10.084], [5.369, 8.334, 16.921], [6.865, 9.363, 23.88], [5.333, 8.124, 19.117], [8.615, 6.779, 22.781], [5.112, 1.527, 22.778], [3.497, 5.55, 20.078], [5.113, 6.776, 22.782], [6.79, 6.56, 18.577], [6.93, 5.174, 20.117], [6.333, 1.443, 18.423], [3.203, 8.453, 16.892], [7.159, 9.208, 19.09], [1.612, 10.658, 24.249], [5.759, 10.28, 14.823], [10.368, 5.37, 22.301], [10.201, 0.657, 18.147], [10.364, 9.366, 23.88], [1.613, 6.777, 22.785], [10.36, 10.62, 22.296], [1.51, 1.502, 20.654], [10.387, 6.493, 18.491], [3.361, 10.615, 22.294], [10.364, 4.114, 23.882], [6.864, 2.64, 22.49], [1.611, 2.964, 24.306], [5.208, 6.659, 20.621], [8.591, 7.597, 18.909], [3.364, 7.34, 18.872], [8.483, 6.464, 20.631], [8.615, 8.215, 24.308], [8.628, 1.118, 20.571], [5.113, 10.656, 24.251], [6.706, 0.386, 20.197], [10.364, 7.896, 22.49], [9.346, 6.134, 14.789], [3.253, 9.422, 15.176], [8.611, 10.656, 24.255], [3.408, 0.339, 20.084], [8.615, 1.528, 22.78], [3.364, 9.363, 23.879], [-0.001, 0.254, 20.119], [1.613, 8.217, 24.309], [4.09, 9.846, 18.224], [2.799, 4.333, 18.753], [6.865, 10.613, 22.295], [3.363, 7.89, 22.493], [5.067, 9.521, 20.492], [9.943, 8.82, 19.748], [1.692, 6.413, 20.645], [4.602, 2.992, 18.207], [10.363, 2.648, 22.487], [5.883, 10.492, 16.882], [10.196, 0.839, 15.362], [6.864, 7.89, 22.491], [8.61, 5.406, 24.252], [1.23, 7.836, 19.283], [8.755, 8.017, 16.984], [7.873, 10.544, 16.607], [5.114, 2.964, 24.304], [3.36, 5.363, 22.299], [9.81, 9.723, 16.543], [10.364, 3.614, 17.152], [6.861, 5.364, 22.296], [3.362, 2.641, 22.491], [5.111, 5.405, 24.254], [3.362, 4.112, 23.882], [8.615, 2.964, 24.308], [1.611, 1.529, 22.777], [3.225, 1.731, 18.644], [5.114, 8.215, 24.305], [6.864, 4.112, 23.88], [1.613, 5.407, 24.261], [8.014, 3.917, 19.112], [4.832, 1.747, 16.393], [1.649, 0.412, 11.998], [1.294, 8.85, 17.415], [1.811, 9.553, 20.128], [7.608, 2.638, 15.114], [5.518, 2.205, 14.141], [7.115, 2.292, 12.096], [5.17, 4.211, 19.749], [5.071, 1.511, 20.694], [8.5, 2.298, 17.307], [1.769, 1.942, 16.469], [0.1, 4.164, 19.94], [0.431, 5.576, 16.36], [4.343, 6.275, 14.834], [6.919, 6.419, 15.847], [2.638, 6.515, 16.576], [8.972, 1.624, 13.621]]}, "notes_on_the_results": {"known_limit": "Where our DFT code holds a lanthanide's 4f shell in the core, it uses pslibrary's PAW files with an added f projector. That projector was set by agreement with VASP, so a repeat in VASP isn't wholly independent. "}, "run_times": ["melt and quench of 2 cells with the learned potential PET-MAD, 64 runs (162 atoms): 2,136 to 4,537 s each on 4 vCPUs (AMD EPYC, Intel Xeon).", "r²SCAN relaxation in our DFT code, 128 runs (162 atoms): 134 to 1,223 s each on 16 vCPUs (AMD EPYC, Intel Xeon).", "HSE06 single point in our DFT code, 4 runs (162 atoms): 414 to 756 s each on 16 vCPUs (AMD EPYC, Intel Xeon)."]}